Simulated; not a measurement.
{"formula": "Sr3Zn2Al3", "space_group": "Cmcm", "property": "electric field gradients and quadrupole couplings", "method": {"name": "r²SCAN", "program": "dft", "known_error": "In our tests on 74 crystals, 83 quadrupole couplings of various elements lay typically 10% from the measured ones, and within 25% four times in five, though small ones can be far off."}, "notes": ["The gradients are for atoms at rest. Vzz is the tensor's principal value of largest size. A coupling is the size of eQVzz/h, for the isotope's tabulated quadrupole moment Q (Stone, IAEA, INDC(NDS)-0833, 2021). A site's number counts its element's sites in the structure's order."], "caution": "Some of these results are doubtful; see the notes after them.", "structure": {"cell": {"a": 4.253, "b": 11.976, "c": 16.848}, "sites": [["Sr", "4c", 0, 0.1618, 0.25], ["Sr", "8f", 0, 0.4593, 0.1053], ["Zn", "8f", 0, 0.2472, 0.6145], ["Al", "4c", 0, 0.8699, 0.25], ["Al", "8f", 0, 0.1872, 0.0328]], "relaxed_in": "r²SCAN", "starting_structure": "a calculated one from the Alexandria database"}, "values": {"sites": {"Sr1": {"Vzz_1e21_V_per_m2": -0.87, "asymmetry": 0.2, "isotope": "87Sr", "quadrupole_coupling_size_MHz": 6.44, "highest_NQR_line_MHz": 1.07}, "Sr2": {"Vzz_1e21_V_per_m2": 3.83, "asymmetry": 0.31, "isotope": "87Sr", "quadrupole_coupling_size_MHz": 28.3, "highest_NQR_line_MHz": 4.67}, "Zn": {"Vzz_1e21_V_per_m2": -4.31, "asymmetry": 0.51, "isotope": "67Zn", "quadrupole_coupling_size_MHz": 12.7, "highest_NQR_line_MHz": 3.64}, "Al1": {"Vzz_1e21_V_per_m2": 2.55, "asymmetry": 0.14, "Vzz_axis": "along a", "isotope": "27Al", "quadrupole_coupling_size_MHz": 9.05, "highest_NQR_line_MHz": 2.7}, "Al2": {"Vzz_1e21_V_per_m2": 1.64, "asymmetry": 0.91, "Vzz_axis": "at 68° to its shortest bond (to Zn)", "isotope": "27Al", "quadrupole_coupling_size_MHz": 5.82, "highest_NQR_line_MHz": 1.56}}}, "ground_state": {"method": "r²SCAN", "program": "dft", "energy_above_hull_meV_per_atom": 24, "magnetic_order": "none"}, "notes_on_the_results": {"notes": ["By Löwdin's projections, Al1's p orbital along the axis of Vzz holds 0.72 electrons, and the two across it 0.97 each on average; Al2's p orbital along the axis of Vzz holds 0.80 electrons, and the two across it 0.93 each on average. These counts move charge from anions to cations, so they compare only between sites with like neighbours, and to about 0.03 electron. In our tests such counts followed large changes of a gradient, but not always those of about 10%.", "At Sr1, Sr2 and Zn, a coarser mesh of k-points may change the gradient by up to a quarter, or by 0.04 × 10²¹ V/m² where it is small.", "Where the asymmetry is near 1, Vzz's sign and axis say little."]}, "run_times": {"this_property": ["r²SCAN single point with electric field gradients, 2 runs (16 atoms): 14 s (216 k-points) and 26 s (480 k-points) on 16 vCPUs (AMD EPYC).", "r²SCAN single point (16 atoms, 216 k-points): 17 s on 16 vCPUs (AMD EPYC).", "Together these used 15 vCPU-minutes."]}}